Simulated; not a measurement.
{"formula": "Y4C2Te", "space_group": "R-3m", "property": "electric field gradients and quadrupole couplings", "method": {"name": "r²SCAN+rVV10", "program": "dft", "known_error": "In our tests on 74 crystals, none a known magnet or with a U, 83 quadrupole couplings lay typically 10% from the measured ones, but small ones can be far off, and in four salts with nearly degenerate d orbitals Fe's Mössbauer splittings were mostly 1.6 to 3 times too large."}, "notes": ["The gradients are for atoms at rest. Vzz is the tensor's principal value of largest size. A site's number counts its element's sites in the structure's order.", "Spin–orbit coupling is left out, which can move the gradients at and beside Te. In our tests it moved some heavy elements' by next to nothing, and Bi's in Bi₂Se₃ by over half.", "The gradients are those of the magnetic state, whose order, uneven filling of the orbitals or slight distortion can give a site a gradient or an asymmetry that the structure's symmetry forbids. Where it makes a site's atoms differ, the largest is given."], "caution": "Some of these results are doubtful; see the notes after them.", "structure": {"cell": {"a": 3.742, "c": 39.645}, "sites": [["Y", "6c", 0, 0, 0.1215], ["Y", "6c", 0, 0, 0.2785], ["C", "6c", 0, 0, 0.4228], ["Te", "3a", 0, 0, 0]], "relaxed_in": "r²SCAN+rVV10", "starting_structure": "a calculated one from the Alexandria database"}, "values": {"sites": {"Y1": {"Vzz_1e21_V_per_m2": -0.08, "asymmetry": 0.0}, "Y2": {"Vzz_1e21_V_per_m2": 0.92, "asymmetry": 0.0}, "C": {"Vzz_1e21_V_per_m2": 0.45, "asymmetry": 0.0, "Vzz_axis": "along c"}, "Te": {"Vzz_1e21_V_per_m2": 12.7, "asymmetry": 0.0}}}, "ground_state": {"method": "r²SCAN+rVV10", "program": "dft", "energy_above_hull_meV_per_atom": 55, "magnetic_order": "ferromagnetic", "kind_of_order_is_decided_in_this_method": false}, "notes_on_the_results": {"notes": ["By Löwdin's projections, C's p orbital along the axis of Vzz holds 1.17 electrons, and the two across it 1.18 each on average. These counts move charge from anions to cations, so they compare only between sites with like neighbours, and to about 0.03 electron. In our tests an imbalance of under 0.2 electron followed the gradient poorly.", "At Y1, Y2 and Te, a coarser mesh of k-points may change the gradient by up to a quarter, or by 0.04 × 10²¹ V/m² where it is small.", "The remaining notes are on the crystal's structure and ground state.", "DFT often gives a metal weak moments that the real one lacks, so this one's may not be real."]}, "run_times": {"this_property": ["r²SCAN+rVV10 single point with electric field gradients, 2 runs (7 atoms, spin-polarised): 43 s (1,352 k-points) and 48 s (3,125 k-points) on 16 vCPUs (Intel Xeon).", "r²SCAN+rVV10 single point (7 atoms, 675 k-points, spin-polarised): 21 s on 16 vCPUs (Intel Xeon).", "Together these used 30 vCPU-minutes."]}}